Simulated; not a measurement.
{"formula": "InSb", "space_group": "F-43m", "property": "point defect", "of": {"defect": "interstitial Ta"}, "method": {"name": "HSE06 supercell at one k-point, with the atoms relaxed from where r²SCAN+rVV10 left them after a search in PBEsol, and corrected for its size", "program": "VASP 6.6.1, with our DFT code for the band gap and the permittivities, and pydefect 0.10.1 for the correction", "known_error": "Twelve levels of V to Ni in five semiconductors, none an oxide or halide, lay 0.2 eV too near the valence band on average and up to 0.75; those tests had no relaxation in the hybrid and no 4d or 5d guest. This method failed a later check on impurities in Ge, which was that check's only host with a gap under 1 eV. It missed 9 of 19 measured levels, and we allowed at most a fifth. With each missed one put at a band edge, it was off by 31% of the gap on average, and a guess of mid-gap by 24%. That leaves out 11 more, which it hadn't settled or hadn't been run for."}, "notes": ["Charges from +5 to −3 were calculated, in a supercell of 54 atoms whose images lie 13.8 Å apart. There, at one mean-value k-point, away from Γ, VASP relaxed 33 defect structures with PBEsol, and then, with r²SCAN+rVV10, the best at each charge that the defect held. A relaxation stops, often at its first step in the second functional, once it is predicted to gain under 4 meV more in the first or 8 meV in the second, and that gain is counted. One that runs out of steps may have up to 50 meV left. The size correction (after Kumagai and Oba) uses a static permittivity of 16.0, from our DFT code's perturbation theory with r²SCAN. That functional gives this crystal a direct gap of only 0.12 eV, so the permittivity is a rough one, from a coarse k-mesh that avoids the points of high symmetry.", "Each charge's spin was chosen at a k-point that splits degenerate levels, and in PBEsol unless another came close there, so a higher one may be the true one. Only its likeliest places were calculated, so a lower one may have been missed. Only the nearest neighbours are listed, so longer bonds may be left out.", "Spin–orbit coupling is left out, though it is strong in the 5d shell of Ta, so any level or spin that involves that shell is less sure.", "The remaining notes are on the crystal's structure and ground state.", "With spin–orbit coupling a gap in r²SCAN+rVV10 is usually too narrow, so it needn't be nearer the real one than the gap without."], "caution": "Some of these results are doubtful; see the notes after them.", "structure": {"cell": {"a": 6.521}, "sites": [["In", "4a", 0, 0, 0], ["Sb", "4c", 0.25, 0.25, 0.25]], "relaxed_in": "r²SCAN+rVV10", "starting_structure": "a measured one from the Crystallography Open Database"}, "values": {"host_band_gap_eV": 0.36, "stable_charges": null, "transition_levels": [{"charges": "+3/+1", "above_valence_band_eV": null, "below_conduction_band_eV": null}, {"charges": "+1/0", "above_valence_band_eV": null, "below_conduction_band_eV": null}]}, "ground_state": {"method": "r²SCAN+rVV10", "program": "our DFT code", "energy_above_hull_meV_per_atom": 0, "magnetic_order": "none"}, "notes_on_the_results": {"notes": ["VASP then relaxed the perfect cell and ten of the defect's structures in HSE06, on the same lattice but without dispersion forces. The perfect cell's atoms hardly moved. The valence-band top is the perfect cell's highest level, moved by r²SCAN's step from its k-point to the true top, and the gap of 0.4 eV is HSE06's by our DFT code. Spin–orbit coupling is left out, and may narrow that gap by up to a few tenths of an eV.", "With r²SCAN+rVV10, VASP also ran the states that are stable or nearly so in a larger supercell, of 128 atoms whose images lie 18.4 Å apart, but not every run there finished and came to rest. So they all keep the first cell's energies.", "As the Fermi level rises through the gap, the defect's charge seems to go from +3 to +1, then 0. (+3/+1) isn't settled: at a charge of +1, a further electron may well be held like the one before it, but this method can't show by how much. (+1/0) isn't settled: at a charge of +1, a further electron may well be held like the one before it, but this method can't show by how much. It isn't known whether the defect can turn negative.", "Counting from the valence-band top, the study from r²SCAN+rVV10's energies, in the same gap, has (+3/+2) at 0.21 eV; (+2/+1) not settled; (+1/0) not settled. Not all of that study's levels are settled.", "At a charge of +3, it has 4 Sb at 2.71 to 2.77 Å. At a charge of +2, with three unpaired electrons and 74% of the atoms' spin on one Ta, it has 4 Sb at 2.79 to 2.88 Å and 5 In at 2.98 to 3.34 Å.", "The defect's own relaxation in HSE06 gained 0.02 eV at +5, 0.01 eV at +4, 0.01 eV at +3, 0.02 eV at +2, 0.15 eV at +1, 0.08 eV at 0, 0.06 eV at −1, 0.03 eV at −2 and 0.07 eV at −3.", "At a charge of 0, −1 and −3 at least one starting structure didn't settle, or rearranged the whole cell, and is left out. Where Ta has a partly filled d or f shell, its levels are less sure, since its starting structures and spins come from semilocal functionals, and a hybrid too can misplace such a shell. Not every starting structure settled in the search for a distortion that traps an electron at a charge of +3, so a lower state at a charge of +2 may have been missed.", "These further numbers aren't settled. By HSE06's own states, at +5, +4, +3, +2, +1, 0, −1, −2 and −3, (+2/+1) lies 0.18 eV inside the conduction band, and (+1/0) lies 0.65 eV inside the conduction band.", "In r²SCAN another spin lay about as low at a charge of +3 and +2. The hybrid may not have been run with that spin, so such a charge may be more stable than it seems here.", "This defect has no settled list of stable charges in HSE06 or DD-RSH-CAM, so the functionals aren't compared on those, or on whether it has donor or acceptor levels. The one level that can be compared is (+3/+2): r²SCAN+rVV10 and DD-RSH-CAM put it 58% and 76% of the way up their gaps, and differ by 18% of the gap. Levels that aren't settled in r²SCAN+rVV10, HSE06 or DD-RSH-CAM are left out of this comparison, and the functionals may differ more on those. These results aren't independent: each hybrid starts from r²SCAN+rVV10's structures and spins and tries no other charge, and r²SCAN+rVV10 takes HSE06's band edges.", "The remaining notes are on the crystal's structure and ground state.", "In r²SCAN+rVV10, a gap as narrow as this crystal's is often half the real one, or less."]}, "run_times": {"this_property": ["Our DFT code, r²SCAN single point, 2 runs (2 atoms): 3 s (8×8×8 k-mesh) and 7 s (5×5×5 k-mesh) on 4 vCPUs (Intel Xeon).", "Our DFT code, r²SCAN single point with band energies, 4 runs (2 atoms, 7×7×7 k-mesh): from 4 s (bands at 4 k-points) to 12 s (bands at 2 k-points) on 4 vCPUs (Intel Xeon), summing to 30 s.", "Our DFT code, HSE06 single point (2 atoms, 6×6×6 k-mesh): 5 s on 16 vCPUs (Intel Xeon).", "Our DFT code, HSE06 single point with band energies, 3 runs (2 atoms, 6×6×6 k-mesh, bands at 2 k-points): 9 to 46 s each on 16 vCPUs (Intel Xeon), summing to 65 s.", "Our DFT code, r²SCAN DFPT permittivity and Born charges with their ground state (2 atoms, 5×5×5 k-mesh): 37 s on 4 vCPUs (Intel Xeon).", "Our DFT code, r²SCAN DFPT Γ-point phonons with their ground state (2 atoms, 5×5×5 k-mesh): 40 s on 4 vCPUs (Intel Xeon).", "pydefect, finite-size charge corrections, 64 runs: 2 to 4 s each on 4 vCPUs, summing to 2.6 min.", "Its runs, timed or not, include those on the perfect crystal, and the semilocal search for the defect's structures."]}}